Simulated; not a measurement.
{"formula": "Pr2NCl3", "space_group": "Ibam", "property": "electric field gradients and quadrupole couplings", "method": {"name": "r²SCAN", "program": "our DFT code", "known_error": "In our tests on 74 crystals, 83 quadrupole couplings of various elements lay typically 10% from the measured ones, and within 25% four times in five, though small ones can be far off."}, "notes": ["The gradients are for atoms at rest. Vzz is the tensor's principal value of largest size. A coupling is the size of eQVzz/h, for the isotope's tabulated quadrupole moment Q (Stone, IAEA, INDC(NDS)-0833, 2021). A site's number counts its element's sites in the structure's order.", "Any hyperfine field from the 4f moments of Pr is left out.", "The remaining notes are on the crystal's structure and ground state.", "Pr is calculated as trivalent, with its 4f electrons held in the core, so their moment and levels are left out. Its PAW file is pslibrary's, regenerated with an added f projector that was set by agreement with VASP.", "The gap in r²SCAN is usually too narrow, but the 4f levels that are left out, above all Pr's and Tb's, can really lie inside a wide gap, and make the real one narrower still."], "caution": "Some of these results are doubtful; see the notes after them.", "structure": {"cell": {"a": 6.882, "b": 13.656, "c": 6.196}, "sites": [["Pr", "8j", 0.1769, 0.0933, 0], ["N", "4a", 0, 0, 0.25], ["Cl", "4b", 0.5, 0, 0.25], ["Cl", "8j", 0.1805, 0.7987, 0]], "relaxed_in": "r²SCAN", "starting_structure": "a calculated one from the Materials Project"}, "values": {"sites": {"Pr": {"Vzz_1e21_V_per_m2": null}, "N": {"Vzz_1e21_V_per_m2": -0.75, "asymmetry": 0.09, "isotope": "14N", "quadrupole_coupling_size_MHz": 0.369, "highest_NQR_line_MHz": 0.285}, "Cl1": {"Vzz_1e21_V_per_m2": -5.17, "asymmetry": 0.96, "Vzz_axis": "along c (towards a neighbouring Cl)", "isotope": "35Cl", "quadrupole_coupling_size_MHz": 10.2, "highest_NQR_line_MHz": 5.84}, "Cl2": {"Vzz_1e21_V_per_m2": 3.32, "asymmetry": 0.73, "Vzz_axis": "at 18° to its shortest bond (to Pr)", "isotope": "35Cl", "quadrupole_coupling_size_MHz": 6.55, "highest_NQR_line_MHz": 3.55}}}, "ground_state": {"method": "r²SCAN", "program": "our DFT code", "energy_above_hull_meV_per_atom": 0, "magnetic_order_without_4f_moments": "none"}, "notes_on_the_results": {"notes": ["In 10²¹ V/m², Vzz comes out as −12.5 (asymmetry 0.57) at Pr. That isn't given as a value, since the 4f electrons are frozen as a round shell, which leaves out their own gradient.", "By Löwdin's projections, Cl1's p orbital along the axis of Vzz holds 1.86 electrons, and the two across it 1.81 each on average; Cl2's p orbital along the axis of Vzz holds 1.78 electrons, and the two across it 1.88 each on average. These counts move charge from anions to cations, so they compare only between sites with like neighbours, and to about 0.03 electron. In our tests an imbalance of under 0.2 electron followed the gradient poorly.", "Where the asymmetry is near 1, Vzz's sign and axis say little."]}, "run_times": {"this_property": ["Our DFT code, r²SCAN single point with electric field gradients (12 atoms, 128 k-points): 12 s on 4 vCPUs (AMD EPYC).", "Our DFT code, r²SCAN single point (12 atoms, 128 k-points): 15 s on 4 vCPUs (AMD EPYC).", "Together these used 1.8 vCPU-minutes."]}}